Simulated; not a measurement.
{"formula": "NaLi2Cu2O4", "space_group": "C2/m", "property": "refractive index and optical absorption", "method": {"name": "r²SCAN by independent particles, moved to HSE06's gap, without excitons, local fields, phonons or spin–orbit coupling", "program": "dft", "known_error": "We have no test on magnets, and in our tests on 54 other crystals with direct gaps over 1.2 eV, it missed the refractive index measured below the gap by 3% on average."}, "notes": ["HSE06 can hold up moments and open a false gap in a compound of more than divalent copper that is really a metal.", "The onsets share the error of HSE06's gap. In our tests on nine magnetic oxides of copper, HSE06's gap was always wider than the measured one, by 1.4 eV on average.", "The remaining notes are on the crystal's structure and ground state.", "r²SCAN can choose the wrong magnetic order, or give one to a crystal that really has none."], "caution": "Some of these results are doubtful; see the notes after them.", "structure": {"cell": {"a": 10.189, "b": 2.8, "c": 7.537, "beta": 118.93}, "sites": [["Na", "2a", 0, 0, 0], ["Li", "4i", 0.3601, 0, 0.617], ["Cu", "4i", 0.1602, 0, 0.7498], ["O", "4i", 0.2465, 0, 0.3202], ["O", "4i", 0.4344, 0, 0.1916]], "relaxed_in": "r²SCAN", "starting_structure": "a calculated one, made by putting other elements into a structure from the Materials Project or the Crystallography Open Database and relaxing it with the learned potential PET-OMat"}, "values": {"refractive_index_at_long_wavelengths": 2.17, "electronic_permittivity": 4.81, "refractive_index_at_589_nm": 3.22, "refractive_index_at_589_nm_by_polarisation": {"at 47° from c": 1.82, "at 38° from a": 3.48, "at 33° from b": 4.24}, "birefringence_at_long_wavelengths": 0.834, "birefringence_at_589_nm": 2.42, "abbe_number": null, "onset_of_direct_absorption_at_1_per_μm_eV": 1.91, "onset_above_band_gap_eV": 0.22, "onset_of_direct_absorption_at_10_per_μm_eV": 2.07, "direct_absorption_at_589_nm_per_μm": 17, "efficiency_of_an_ideal_solar_cell_0.5_μm_thick_by_direct_absorption_percent": 19.7}, "ground_state": {"method": "r²SCAN", "program": "dft", "energy_above_hull_meV_per_atom": 0, "magnetic_order": "antiferromagnetic", "kind_of_order_is_decided_in_this_method": false}, "notes_on_the_results": {"notes": ["Every transition is moved up by 1.61 eV, which makes the least direct gap 1.89 eV, as in HSE06. The band gap in HSE06 is 1.68 eV, and without phonons nothing is absorbed between the two.", "The transition across r²SCAN's least direct gap is forbidden or nearly so: its Kane energy 2|p|²/m is under 0.01 eV. The first transition at that point whose mean Kane energy is 1 eV or more lies 2.74 eV higher.", "Some polarisation reaches 1 per μm at 1.89 eV, and at 2.04 eV all of them do, a spread of 0.15 eV. The first polarisation lies at 15° from b and the last at 54° from c, 86° apart.", "Up to 9 eV, the mean ε₂, smoothed by 0.1 eV, has 6 peaks, of which the lowest in energy and the most prominent are 6.5 at 2.2 eV, 3.6 at 3.5 eV, 4.7 at 4.7 eV and 3.6 at 7.7 eV.", "Light of 589 nm lies above the direct gap, so the index there is the real part of a complex one, which we haven't tested and which can change fast with the wavelength. The mean index doesn't rise from 656 nm to 486, where it is 2.70 and 1.59, so it has no Abbe number.", "The mean indices, the absorption, its onsets and the efficiency are from n and k averaged over the three principal polarisations, whose permittivities are the eigenvalues of the complex tensor. The electronic permittivity is the mean of those eigenvalues in the static limit, and so needn't be the mean index squared. At 589 nm the three polarisations have indices of 1.91, 3.53 and 4.21, and coefficients 4πk/λ of 3.5, 11 and 37 per μm. The principal polarisations aren't all linear here, so their indices differ from those of linear ones, which give the birefringence. The onsets that are given for single polarisations are for linear ones, which needn't be these. Where the polarisations differ much, a real film or powder can be far from their mean, depending on its grains' size and orientation.", "Sunlight (AM1.5G) offers 22.9 mA/cm² above the band gap of 1.68 eV, of which a film 500 nm thick on a mirror, with no reflection at its front, absorbs 15.5 by direct transitions. With only the radiative loss of a perfect absorber with that gap, a film's efficiency would be 19.7%. That is as uncertain as the absorption near the edge.", "The shift exceeds the gap that it corrects, so the strength of the absorption near the edge is uncertain. Where that absorption is strong, the index is uncertain too, even at long wavelengths. In a magnet one shift for all transitions is crude, and those within an ion's own shell, which colour many such crystals, are missing. Its magnetic order, with its orbitals, has less symmetry than the given structure, and so adds to any difference between polarisations. Domains, or warmth, would average that part out.", "The remaining notes are on the crystal's structure and ground state.", "In its magnetic order, a distortion shifts atoms by up to 0.06 Å, which is averaged out in the structure that is given.", "Without a U, the gap in r²SCAN of a compound with moments on an open d shell can be several times too narrow."]}, "run_times": {"this_property": ["HSE06 single point with band energies (36 atoms, 24 k-points, bands at 4 k-points, spin-polarised): 82 s on 16 vCPUs (AMD EPYC).", "r²SCAN single point with independent-particle optics (36 atoms, 288 k-points, 244 bands, k·p interpolation between the k-points, spin-polarised): 3.0 min on 16 vCPUs (AMD EPYC).", "r²SCAN single point with independent-particle optics (36 atoms, 288 k-points, 1 k-point for the optics, 41 empty bands, spin-polarised): 4.7 min on 16 vCPUs (Intel Xeon).", "Together these used 2.4 vCPU-hours."]}}